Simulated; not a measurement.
{"formula": "Cu3TaTeSe3", "space_group": "R3m", "property": "second-order optical susceptibility", "method": {"name": "r²SCAN perturbation theory to third order, for the electrons at low frequency with the ions held", "program": "The DFT code, with our own scripts for the figures over directions", "known_error": "In our tests on 17 crystals with gaps over 1.5 eV in r²SCAN, a main entry was typically 15% from the one measured with infrared light and at worst 3 times it, in NaNO₂, and small entries were far rougher."}, "notes": ["The response has local fields but no excitons, and keeps r²SCAN's own gap, which is about 1.6 eV on its k-mesh, though a mesh can miss the band edges.", "d is half of χ⁽²⁾, in Voigt's notation with x along a and z along c. Symmetry, and Kleinman's at low frequency, gives the entries that aren't listed, and all change sign in the inverted crystal.", "A powder's d is Kurtz and Perry's root mean square over orientations, which ignores phase matching. The largest d is a size, without its sign.", "Copper's filled 3d levels lie too high in r²SCAN, which often makes the gap far too narrow, so the electrons' response may be several times too large.", "The values leave out spin–orbit coupling.", "The remaining notes are on the crystal's structure and ground state.", "r²SCAN puts Cu's and Ag's filled d levels too high, so such a compound's gap is typically 0.6 to 1.1 eV too narrow, and can close."], "values": {"powder_d_pm_per_V": 11.4, "largest_d_with_pump_and_harmonic_polarised_alike_pm_per_V": 19.0, "light_polarised_for_that_d": "along c", "d_pm_per_V": {"d33": 19.0, "d31": -10.7, "d22": -3.27}, "refractive_indices_for_light_polarised": {"across c": 2.642, "along c": 2.677}, "miller_ratio_pm_per_V": 0.052}, "structure": {"cell": {"a": 8.197, "c": 9.766}, "sites": [["Cu", "9b", 0.1654, 0.8346, 0], ["Ta", "3a", 0, 0, 0.1674], ["Te", "3a", 0, 0, 0.4388], ["Se", "9b", 0.1716, 0.8284, 0.7498]], "relaxed_in": "r²SCAN", "starting_structure": "a guess, made by putting other elements into another crystal's structure, and relaxing or resizing it with learned potentials"}, "ground_state": {"method": "r²SCAN", "program": "dft", "energy_above_hull_meV_per_atom": 0, "magnetic_order": "none"}, "notes_on_the_results": {"notes": ["Miller's ratio is the powder's d over the cube of the mean linear susceptibility. The run bounds its own numerical error at 0.02 pm/V in an entry of d."]}, "run_times": {"this_property": ["r²SCAN DFPT Raman tensors and χ⁽²⁾ with their ground state (8 atoms, 4×4×4 k-mesh, 6×6×6 k-mesh for the density and further k-points of its own for the field's response): 98 s on 16 vCPUs (AMD EPYC)."]}}